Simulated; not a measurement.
{"formula": "CuSCN", "space_group": "P6_3mc", "property": "point defect", "of": {"defect": "F on S's site"}, "method": {"name": "r²SCAN supercell at one k-point, searched from several starting structures in PBEsol, relaxed in VASP, given its energies by single points in our DFT code, corrected for its size, and set against HSE06's band edges", "program": "VASP 6.6.1 for the supercells' structures, with our DFT code for their energies, our DFT code for the band edges and the permittivity, and pydefect 0.10.1 for the correction", "known_error": "Twenty donors' levels were 0.15 eV from measured ones on average, but the seven deeper than 0.1 eV were 0.4 off and the worst 1.4, and localised holes were up to 0.8 eV too deep; formation energies were 0.5 eV off for Schottky and Frenkel pairs, nearly all in halides, and a like calculation of neutral oxygen vacancies was 0.8 eV off. All those tests but the oxygen vacancies' had VASP's energies for the supercells, and not our DFT code's. The cells weren't relaxed again in our DFT code, which would usually change the energies only slightly. A capture's relaxation and emission peak are more sensitive to that."}, "notes": ["Charges from +1 to −1 were calculated, in a supercell of 56 atoms whose images lie 10.0 Å apart. There, at one mean-value k-point, away from Γ, VASP relaxed eleven defect structures with PBEsol, and then, with r²SCAN, the best at each charge that the defect held. A relaxation stops, often at its first step in the second functional, once it is predicted to gain under 4 meV more in the first or 8 meV in the second, and that gain is counted. One that runs out of steps may have up to 50 meV left. The size correction (after Kumagai and Oba) uses a static permittivity of 4.8 to 6.4 by axis.", "The remaining notes are on the crystal's structure and ground state.", "r²SCAN puts Cu's and Ag's filled d levels too high, so such a compound's gap is typically 0.6 to 1.1 eV too narrow, and can close."], "caution": "Some of these results are doubtful; see the notes after them.", "structure": {"cell": {"a": 3.789, "c": 10.915}, "sites": [["Cu", "2b", "1/3", "2/3", 0], ["C", "2b", "1/3", "2/3", 0.2793], ["N", "2b", "1/3", "2/3", 0.1726], ["S", "2b", "1/3", "2/3", 0.4315]], "relaxed_in": "r²SCAN", "starting_structure": "a calculated one from the Materials Project"}, "values": {"host_band_gap_eV": 3.2, "stable_charges": [0, -1], "further_charges_may_be_stable": true, "transition_levels": [{"charges": "0/-1", "above_valence_band_eV": 1.23, "below_conduction_band_eV": 1.97, "kind": "hole localised at the defect"}], "formation_energy_with_fermi_level_at_valence_band_top_eV": {"0": 0.65, "-1": 1.88}, "formation_energy_with_fermi_level_in_mid_gap_eV": 0.28, "growth_for_these_energies": {"chemical_potentials_from_elements_at_0_K_eV": {"F": -2.67, "S": -0.42}, "in_equilibrium_with": ["the phases into which the crystal would decompose, in its place", "solid CuS from our own calculations", "solid CuF₂ from the Materials Project", "solid Cu₃S₂ (structure by analogy)"]}, "unpaired_electrons": {"0": 1, "-1": 0}, "capture_of_a_carrier": {"charge_before": 0, "captures": "electron", "zero_phonon_line_eV": 1.97, "relaxation_energy_eV": 0.49, "mean_phonon_energy_meV": 54, "huang_rhys_factor": null, "classical_barrier_to_nonradiative_capture_eV": 1.13, "emission_peak_if_radiative_eV": 1.48, "emission_width_at_300_K_eV": 0.43}}, "ground_state": {"method": "r²SCAN", "program": "our DFT code", "energy_above_hull_meV_per_atom": 286, "magnetic_order": "none"}, "notes_on_the_results": {"notes": ["Aligned by the mean electrostatic potential, HSE06's valence-band top lies 0.64 eV below r²SCAN's, and its conduction-band bottom 0.36 eV above r²SCAN's, whose gap is 2.20 eV with the supercell's settings. Unless it is said below, a deep level stays put while those edges move, so its depth changes by that edge's shift.", "The formation energies and levels are from single points in our DFT code with r²SCAN, at the same k-point, on the structures that VASP relaxed: the perfect cell's and the defect's at charges of +1, 0 and −1, and also as the trapped hole distorts it. The elements' energies are our DFT code's too, as the chemical potentials are. The structures, the spins, the orbitals that decide which states count and the relaxation that follows a capture are VASP's. So are r²SCAN's own gap and band edges above, and the energy by which the perfect crystal traps a carrier, which therefore compares only roughly with the energies here.", "At the level (0/−1) the hole is localised on a single Cu (one with 1 N and 2 S neighbours). Its energy is taken from the orbital that it empties, in the distorted cell with that orbital filled, since r²SCAN would spread it out, and moves with the valence-band top from r²SCAN to HSE06. It isn't known whether the defect can turn positive, since no starting structure put a second hole into the first one's distortion.", "At a charge of −1, it has 3 Cu at 1.99 to 2.48 Å, where S had 1 C at 1.66 Å and 3 Cu at 2.31 Å (of which 1 C is now 2.73 Å away), and lies 1.1 Å off the site, and one C atom has moved 0.9 Å off its site. At a charge of 0 the defect has the localised hole. 76% of its orbital is on one Cu, with 7% on one F nearby. The Cu's bond to N, of 1.94 Å, lengthens by 0.11 Å, and its 2 bonds to S, of 2.64 to 2.67 Å, change by between −0.10 and +0.18 Å. The Cu moves 0.20 Å relative to those neighbours. Farther out, one F at 2.48 Å moves most, by 0.47 Å inwards.", "By these energies the crystal can't form from N₂ at 1000 K and 1 bar (−1.03 eV for N), so, of the growths that its competing phases allow, the one that needs the least of that gas is taken, whether or not it is the best. These energies put the crystal 282 meV per atom above its competing phases of other formulas, so it is taken as level with them, which narrows the chemical potentials' range or fixes them.", "At a charge of 0 the defect can capture an electron from the conduction-band bottom, which frees 1.97 eV. The atoms then move, by 3.8 amu^½ Å in mass-weighted distance, and give 0.49 eV to phonons, so the emission peaks at 1.48 eV. Of that relaxation, 0.07 eV is the correction for the cell's size, mostly for the ions' polarisation beyond it. The motion and its forces are only those within the cell. By the forces that set off that motion, the phonons' mean energy is 54 meV, and so the Huang–Rhys factor is 9.1. That makes the band 0.38 eV wide at half its height in the cold, and 0.43 eV at 300 K. The two states' parabolas cross 1.1 eV up, which is the classical barrier to capture without light. Any error in HSE06's gap passes into these energies. Stiff modes rule the phonons' mean energy, and far softer ones the atoms' motion, so that Huang–Rhys factor can't be trusted. The electron is taken from its band's edge, though by this method it first traps itself in this crystal, by 0.42 eV, which would lower the zero-phonon line by as much. In our tests in GaN, this method's emission peaks were 0.15 to 0.9 eV too low.", "With the Fermi level less than 1.32 eV below the conduction-band bottom its energy is below zero, so it would form until it had pushed the Fermi level back. No growth is in equilibrium with so unstable a crystal. Its own atoms' chemical potentials are on average 0.28 eV higher than those that are used, and one element's may be many times that, which would shift the formation energies, but not the levels. The supercell's shape and volume were held, and the strain around this F reaches its images, so the formation energies may be too high or too low.", "Only the nearest neighbours are listed, so longer bonds may be left out. HSE06 often makes so wide a gap too narrow, by a few tenths of an eV or, in the widest, by over 2 eV, so levels may lie further from one edge or both than is given, and one just inside the true gap may be missed. The edges' error also passes into the formation energies of charged states, and of those with a shallow or localised carrier."]}, "run_times": {"this_property": ["Our DFT code, r²SCAN single point, 6 runs: from 6 s (8 atoms, 108 k-points) to 57 s (56 atoms, 1 k-point, spin-polarised) on 4 vCPUs (Intel Xeon), summing to 3.1 min.", "Our DFT code, HSE06 single point with band energies (8 atoms, 108 k-points, bands at 2 k-points): 28 s on 16 vCPUs (AMD EPYC).", "Our DFT code, r²SCAN single point with band energies, 2 runs (8 atoms, 192 k-points): 6 s (bands at 4 k-points) and 15 s (bands at 17 k-points) on 4 vCPUs (Intel Xeon).", "Our DFT code, r²SCAN DFPT Γ-point phonons, permittivity and Born charges with their ground state (8 atoms, 147 k-points, further k-points of its own for the field's response): 1.9 min on 4 vCPUs (Intel Xeon Platinum 8259CL).", "pydefect, finite-size charge corrections, 14 runs: 2 to 4 s each on 4 vCPUs, summing to 34 s.", "Its runs, timed or not, include those on the perfect crystal, and any on an element, but not those behind its hull of competing phases."]}}